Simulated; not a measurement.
{"formula": "K2Au", "space_group": "I4/mcm", "property": "electric field gradients and quadrupole couplings", "method": {"name": "r²SCAN", "program": "dft", "known_error": "These runs use's own PAW data, which differ from the ground state's."}, "notes": ["The gradients are for atoms at rest. Vzz is the tensor's principal value of largest size. A coupling is the size of eQVzz/h, for the isotope's tabulated quadrupole moment Q (Stone, IAEA, INDC(NDS)-0833, 2021).", "Spin–orbit coupling is left out, which can move the gradients at and beside Au. In our tests it moved some heavy elements' by next to nothing, and Bi's in Bi₂Se₃ by over half."], "caution": "Some of these results are doubtful; see the notes after them.", "values": {"sites": {"K": {"Vzz_1e21_V_per_m2": -1.73, "asymmetry": 0.46, "isotope": "39K", "quadrupole_coupling_size_MHz": 2.53, "highest_NQR_line_MHz": 1.31}, "Au": {"Vzz_1e21_V_per_m2": -0.07, "asymmetry": 0.0, "Vzz_axis": "along c (towards a neighbouring Au)", "isotope": "197Au", "quadrupole_coupling_size_MHz": 0.873, "highest_NQR_line_MHz": 0.436}}}, "structure": {"cell": {"a": 8.062, "c": 7.469}, "sites": [["K", "8h", 0.2006, 0.7006, 0], ["Au", "4a", 0, 0, 0.25]], "relaxed_in": "r²SCAN", "starting_structure": "a calculated one from the Alexandria database"}, "ground_state": {"method": "r²SCAN", "program": "dft", "energy_above_hull_meV_per_atom": 37, "magnetic_order": "none"}, "notes_on_the_results": {"notes": ["At Au, a coarser mesh of k-points changes the gradient by 23%.", "By Löwdin's projections in the DFT code, Au's d orbitals hold 9.94 electrons, and dxy + dx²−y² − (dxz + dyz)/2 − dz² is 0.00, with z along the axis of Vzz. These counts move charge from anions to cations, so they compare only between sites with like neighbours, and to about 0.03 electron. A positive imbalance makes Vzz more positive, but uneven p orbitals, which aren't counted, often outweigh it.", "The gradient at Au is less sure than the known error says. Those of linear gold(I) were 11 to 38% too small, and those of square-planar gold(III) up to 1.9 mm/s off, most of all where the measured one is near zero.", "At K, a coarser mesh of k-points may change the gradient by up to a quarter, or by 0.04 × 10²¹ V/m² where it is small.", "The remaining notes are on the crystal's structure and ground state.", "Another structure of this formula, one from Alexandria in space group C2/m, lies 23 meV per atom below the crystal."]}, "run_times": {"this_property": ["r²SCAN single point with electric field gradients (6 atoms, 12×12×12 k-mesh): 44 s on 4 vCPUs (Intel Xeon).", "r²SCAN single point with electric field gradients on a coarser k-mesh as a check (6 atoms, 768 k-points): 23 s on 4 vCPUs (Intel Xeon).", "r²SCAN single point (6 atoms, 360 k-points): 7 s on 4 vCPUs (AMD EPYC).", "Together these used 4.9 vCPU-minutes."]}}